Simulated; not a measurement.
{"formula": "Ag2HgSnTe2S2", "space_group": "C2", "property": "Seebeck coefficient against doping and temperature", "of": {"carriers": "holes"}, "method": {"name": "Boltzmann equation at a constant relaxation time, on r²SCAN's bands with spin–orbit coupling and without rVV10", "program": "The DFT code and BoltzTraP2 26.3.1", "known_error": "In our tests on 18 doped crystals with gaps under 1 eV in r²SCAN, it missed 76 measured coefficients by 24 μV/K in the median, and nine in ten by under 100."}, "notes": ["BoltzTraP2 interpolated the bands from 408 k-points that symmetry leaves distinct, and misses further points near the edges by about 2 meV.", "The undoped values hang on the gap, and the coefficient above all on the assumption that electrons and holes have the same relaxation time. At 300 K they hold only for a perfect crystal, since a real one's defects can outnumber so few carriers.", "Each mass is that of one parabolic band with as many holes and the same conductivity or Seebeck coefficient. Those are of the holes alone, and count the undoped crystal's own among them.", "The values without an axis are for grains of all orientations side by side. In so low a symmetry the axes are the conductivity's principal ones, which are found anew at each doping and temperature.", "While one sign of carrier conducts, the coefficient depends on how the relaxation time changes with energy, and not on its length. The second set of values has scattering in proportion to the density of states, which in doped crystals missed measurements by more, nearly always falling short, and sometimes had the wrong sign.", "Doping only moves the Fermi level in the static crystal's bands, which is crude at 10²¹ per cm³. Phonon drag and polarons are left out, and whether the crystal can be so doped or so heated isn't calculated.", "The remaining notes are on the crystal's structure and ground state.", "The ground state's two gaps alone don't show whether spin–orbit coupling has inverted the bands.", "r²SCAN+rVV10 puts Cu's and Ag's filled d levels too high, so such a compound's gap is typically 0.6 to 1.1 eV too narrow, and can close."], "caution": "Some of these results are doubtful; see the notes after them.", "structure": {"cell": {"a": 13.695, "b": 6.025, "c": 6.037, "beta": 115.1}, "sites": [["Ag", "4c", 0.247, 0, 0.3164], ["Hg", "2a", 0, 0.5451, 0], ["Sn", "2b", 0, 0.0584, 0.5], ["Te", "4c", 0.1405, 0.7852, 0.8666], ["S", "4c", 0.1143, 0.2687, 0.3588]], "relaxed_in": "r²SCAN+rVV10", "starting_structure": "a calculated one from the Open Quantum Materials Database"}, "values": {"net_doping_per_cm3": [1e+18, 1e+19, 1e+20, 1e+21], "seebeck_coefficient_microvolt_per_K": {"300 K": [373, 255, 148, 70], "600 K": [-95, 248, 255, 117], "900 K": [-96, -9, 283, 151]}, "seebeck_coefficient_with_scattering_by_density_of_states_microvolt_per_K": {"300 K": [-104, 121, 34, 20], "600 K": [-163, -222, 21, 43], "900 K": [-102, -130, -168, 39]}, "seebeck_coefficient_by_axis_microvolt_per_K": {"best conducting": {"300 K": [348, 226, 141, 76], "600 K": [-96, 235, 256, 123], "900 K": [-89, -4, 286, 156]}, "second": {"300 K": [386, 268, 152, 68], "600 K": [-95, 256, 256, 117], "900 K": [-102, -10, 289, 153]}, "third": {"300 K": [407, 292, 153, 64], "600 K": [-93, 257, 253, 108], "900 K": [-98, -13, 271, 140]}}, "conductivity_over_relaxation_time_1e18_per_ohm_m_s": {"300 K": [0.053, 0.44, 3.3, 28], "600 K": [0.45, 0.44, 3.1, 26], "900 K": [1.5, 1.3, 2.9, 23]}, "conductivity_over_relaxation_time_by_axis_1e18_per_ohm_m_s": {"best conducting": {"300 K": [0.074, 0.6, 3.6, 33], "600 K": [0.55, 0.53, 3.5, 31], "900 K": [1.8, 1.5, 3.3, 28]}, "second": {"300 K": [0.049, 0.42, 3.4, 29], "600 K": [0.43, 0.44, 3.1, 27], "900 K": [1.5, 1.2, 2.9, 24]}, "third": {"300 K": [0.035, 0.31, 2.9, 23], "600 K": [0.36, 0.36, 2.6, 21], "900 K": [1.3, 1.1, 2.4, 18]}}, "undoped_seebeck_coefficient_microvolt_per_K": {"300 K": -223, "600 K": -128, "900 K": -103}, "undoped_seebeck_coefficient_with_scattering_by_density_of_states_microvolt_per_K": {"300 K": -302, "600 K": -147, "900 K": -98}, "undoped_seebeck_coefficient_by_axis_microvolt_per_K": {"best conducting": {"300 K": -214, "600 K": -126, "900 K": -96}, "second": {"300 K": -226, "600 K": -130, "900 K": -109}, "third": {"300 K": -237, "600 K": -130, "900 K": -106}}, "undoped_conductivity_over_relaxation_time_1e18_per_ohm_m_s": {"300 K": 0.036, "600 K": 0.51, "900 K": 1.6}, "undoped_conductivity_over_relaxation_time_by_axis_1e18_per_ohm_m_s": {"best conducting": {"300 K": 0.048, "600 K": 0.63, "900 K": 1.9}, "second": {"300 K": 0.033, "600 K": 0.5, "900 K": 1.5}, "third": {"300 K": 0.026, "600 K": 0.41, "900 K": 1.4}}, "undoped_carriers_of_each_sign_per_cm3": {"300 K": 9.8e+16, "600 K": 1.9e+18, "900 K": 7.8e+18}, "fermi_level_below_the_valence_band_top_eV": {"300 K": [-0.06, 0.0, 0.09, 0.24], "600 K": [-0.17, -0.09, 0.04, 0.22], "900 K": [-0.24, -0.19, -0.04, 0.19]}, "conductivity_mass_in_electron_masses": {"300 K": [0.58, 0.64, 0.85, 0.99], "600 K": [0.85, 0.86, 0.92, 1.1], "900 K": [1.0, 1.0, 1.1, 1.2]}, "seebeck_mass_in_electron_masses": {"300 K": [0.63, 0.71, 1.3, 2.4], "600 K": [1.4, 1.4, 1.7, 2.2], "900 K": [1.8, 1.8, 1.9, 2.1]}, "highest_power_factor_over_relaxation_time_1e10_W_per_m_K2_s": {"300 K": 14, "600 K": 36, "900 K": 53}, "doping_at_that_power_factor_per_cm3": {"300 K": 9e+20, "600 K": 8e+20, "900 K": 9e+20}, "seebeck_coefficient_at_that_power_factor_microvolt_per_K": {"300 K": 76, "600 K": 131, "900 K": 156}, "with_a_coefficient_of_at_least_100_microvolt_per_K": {"highest_power_factor_over_relaxation_time_1e10_W_per_m_K2_s": {"300 K": 12}, "doping_at_that_power_factor_per_cm3": {"300 K": 4e+20}, "seebeck_coefficient_at_that_power_factor_microvolt_per_K": {"300 K": 101}}, "gap_of_these_bands_eV": 0.17}, "ground_state": {"method": "r²SCAN+rVV10", "program": "dft", "energy_above_hull_meV_per_atom": 59, "magnetic_order": "none"}, "notes_on_the_results": {"notes": ["The undoped crystal's own electrons and holes change the coefficient by 10 μV/K or more up to 10¹⁸ per cm³ at 300 K, up to 10¹⁹ at 600 K and up to 10²⁰ at 900 K, and the second set's often at heavier doping and lower temperature too. Those values, of which some even have their sign reversed, hang on the gap, and on giving electrons and holes the same relaxation time. r²SCAN usually makes a gap too narrow. HSE06 gives these bands a gap of 0.58 eV.", "The bands have a gap of 0.17 eV, against a gap of 0.24 eV without spin–orbit coupling.", "Within 0.3 eV of their top, the valence bands have maxima at a point near k = (0.14, 0, −0.04) (one valley, in one spin–orbit branch) and at Γ (one valley, in one spin–orbit branch, 0.04 eV lower). Here k is in the reciprocal axes of the conventional cell. Valleys with a barrier of under 15 meV between them count as one. Where the coupling parts the spins, a valley that is named for a point may lie beside it.", "The highest power factor is sought among the dopings of 10¹⁷ to 10²¹ per cm³ that give the coefficient the carriers' own sign, and leave the Fermi level within 0.5 eV of the gap. At 300 K its coefficient is under 100 μV/K in size, so the carriers' own conduction of heat would leave a poor thermoelectric."]}, "run_times": {"this_property": ["r²SCAN single point, 2 runs (8 atoms): 6 s (48 k-points) and 18 s (200 k-points) on 4 vCPUs (AMD EPYC).", "r²SCAN single point with band energies (8 atoms, 96 k-points, bands at 194 k-points): 19 s on 16 vCPUs (AMD EPYC).", "r²SCAN single point with band energies, 3 runs (8 atoms, 96 k-points): from 13 s (bands at 6 k-points) to 19 s (bands at 16 k-points) on 4 vCPUs (AMD EPYC), summing to 48 s.", "r²SCAN+SOC single point with band energies, 4 runs (8 atoms, 75 k-points): from 25 s (bands at 41 k-points) to 66 s (bands at 174 k-points) on 16 vCPUs (AMD EPYC), summing to 3.1 min.", "BoltzTraP2, band interpolation and Boltzmann transport (8 atoms, 10 bands, 408 irreducible k-points): 24 s on 4 vCPUs (AMD EPYC).", "BoltzTraP2, band interpolation and search for valleys (8 atoms, 10 bands, 408 irreducible k-points): 20 s on 4 vCPUs (AMD EPYC).", "Together these used 63 vCPU-minutes."]}}